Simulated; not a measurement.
{"formula": "Ti2VO6", "space_group": "Pnnm", "property": "electronic permittivity and Born charges", "method": {"name": "HSE06 perturbation theory, with the ions held, on the structure from r²SCAN+U (U = 1.4 eV on Ti and 1 eV on V), in its magnetic order", "program": "dft", "known_error": "In our tests of HSE06 on 15 magnetic insulators, beside four in which it gave no value or didn't finish, the electronic permittivity was typically 6% from the measured one, and no crystal's mean error was much over 10%, except in two compounds of Eu, whose values were 20 and 51% too high."}, "notes": ["The indices and the reflectance, at normal incidence, hold well below the gap and above the vibrations, and the polarisability is by Clausius and Mossotti's relation. A single permittivity is a mean over directions, and the single index and the reflectance follow from the mean electronic permittivity. The principal indices are listed lowest first, and the birefringence is their spread.", "Tensors have x along a and y in the plane of a and b, and a Born tensor is that of the atom at its site's listed position, with a row for each direction of the field. An element's sites are numbered in the structure's order.", "The structure's stability wasn't tested in HSE06.", "The remaining notes are on the crystal's structure and ground state.", "r²SCAN+U can choose the wrong magnetic order, or give one to a crystal that really has none.", "A U can give moments to a compound with one d electron that really has none, as it does the metal SrVO₃, and VO₂, whose ions really pair."], "caution": "Some of these results are doubtful; see the notes after them.", "structure": {"cell": {"a": 4.665, "b": 4.969, "c": 8.412}, "sites": [["Ti", "4e", 0, 0, 0.1932], ["V", "2c", 0, 0.5, 0], ["O", "4g", 0.1867, 0.18, 0], ["O", "8h", 0.2337, 0.6668, 0.1712]], "relaxed_in": "r²SCAN+U (U = 1.4 eV on Ti and 1 eV on V)", "starting_structure": "a calculated one from the Alexandria database"}, "values": {"electronic_permittivity": 5.67, "refractive_index": 2.38, "principal_refractive_indices": [2.269, 2.327, 2.537], "birefringence": 0.268, "reflectance_below_the_gap": 0.167, "electronic_polarisability_Å3_per_formula_unit": 14.2, "electronic_permittivity_tensor": [[5.15, 0, 0], [0, 6.44, 0], [0, 0, 5.42]], "born_charges_e": [{"site": "Ti", "mean": 5.96, "tensor": [[5.68, -0.28, 0], [0.73, 6.77, 0], [0, 0, 5.44]]}, {"site": "V", "mean": 5.36, "tensor": [[3.64, 1.13, 0], [-1.48, 7.17, 0], [0, 0, 5.27]]}, {"site": "O1", "mean": -2.82, "tensor": [[-1.28, 0.21, 0], [0.34, -4.23, 0], [0, 0, -2.95]]}, {"site": "O2", "mean": -2.91, "tensor": [[-3.11, 1.21, -1.6], [1.3, -3.06, 0.07], [-1.46, 0.05, -2.57]]}]}, "ground_state": {"method": "r²SCAN+U", "program": "dft", "energy_above_hull_meV_per_atom": 50, "magnetic_order": "antiferromagnetic"}, "notes_on_the_results": {"notes": ["Where the gap without exact exchange is narrow or closed, as it is here, HSE06's electronic permittivity can be far off.", "The remaining notes are on the crystal's structure and ground state.", "Another structure of this formula, one from Alexandria in space group P4_2/mnm, lies 29 meV per atom below the crystal."]}, "run_times": {"this_property": ["HSE06 single point (18 atoms, 48 k-points, spin-polarised): 3.8 min on 16 vCPUs (AMD EPYC).", "HSE06 DFPT permittivity and Born charges with their ground state (18 atoms, 48 k-points, spin-polarised): 15 min on 32 vCPUs (AMD EPYC).", "Together these used 9.0 vCPU-hours."]}}